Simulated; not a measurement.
{"formula": "MoTeO6", "space_group": "R-3", "property": "point defect", "of": {"defect": "Nb on Mo's site"}, "method": {"name": "r²SCAN supercell at one k-point, searched from several starting structures in PBEsol, relaxed in VASP, given its energies by single points in our DFT code, corrected for its size, and set against HSE06's band edges", "program": "VASP 6.6.1 for the supercells' structures, with our DFT code for their energies, our DFT code for the band edges and the permittivity, and pydefect 0.10.1 for the correction", "known_error": "Twenty-four acceptors' levels were 0.26 eV from measured ones on average, and mostly too deep; formation energies were 0.5 eV off for Schottky and Frenkel pairs, nearly all in halides, and a like calculation of neutral oxygen vacancies was 0.8 eV off. All those tests but the oxygen vacancies' had VASP's energies for the supercells, and not our DFT code's. The cells weren't relaxed again in our DFT code, which would usually change the energies only slightly."}, "notes": ["Charges from +3 to −1 were calculated, in a supercell of 64 atoms whose images lie 10.1 Å apart. There, at one mean-value k-point, away from Γ, VASP relaxed 18 defect structures with PBEsol, and then, with r²SCAN, the best at each charge that the defect held. A relaxation stops, often at its first step in the second functional, once it is predicted to gain under 4 meV more in the first or 8 meV in the second, and that gain is counted. One that runs out of steps may have up to 50 meV left. The size correction (after Kumagai and Oba) uses a static permittivity of 50 to 61 by axis.", "Where Nb has a partly filled d or f shell, its levels are less sure, since r²SCAN misplaces such a shell.", "This Nb has no valence electron left to give once the defect's charge is −1, so at +3 the further holes are on the host's atoms. Only the nearest neighbours are listed, so longer bonds may be left out. In such a compound of Mo, HSE06's gap may be too wide as well as too narrow, and the levels' depths err with it. The edges' error also passes into the formation energies of charged states, and of those with a shallow or localised carrier.", "The remaining notes are on the crystal's structure and ground state.", "The gap in r²SCAN is typically 20 to 30% too narrow, by our tests."], "caution": "Some of these results are doubtful; see the notes after them.", "values": {"host_band_gap_eV": 2.87, "stable_charges": [3, -1], "transition_levels": [{"charges": "+3/-1", "above_valence_band_eV": null, "below_conduction_band_eV": null}], "formation_energy_with_fermi_level_at_valence_band_top_eV": {"+3": null, "+2": null, "+1": null, "-1": 2.08}, "formation_energy_with_fermi_level_in_mid_gap_eV": 0.64, "growth_for_these_energies": {"chemical_potentials_from_elements_at_0_K_eV": {"Nb": -9.04, "Mo": -6.94}, "in_equilibrium_with": ["the phases into which the crystal would decompose, in its place", "solid MoO₃ from the Materials Project", "solid TeO₃ from the Materials Project", "solid Te₂O₅ from the Materials Project", "solid Nb₁₂MoO₃₃ (structure by analogy)"]}}, "structure": {"cell": {"a": 5.05, "c": 13.12}, "sites": [["Mo", "3a", 0, 0, 0], ["Te", "3b", 0, 0, 0.5], ["O", "18f", -0.0002, 0.3927, 0.2506]], "relaxed_in": "r²SCAN", "starting_structure": "a calculated one from the Alexandria database"}, "ground_state": {"method": "r²SCAN", "program": "our DFT code", "energy_above_hull_meV_per_atom": 56, "magnetic_order": "none"}, "notes_on_the_results": {"notes": ["Aligned by the mean electrostatic potential, HSE06's valence-band top lies 0.76 eV below r²SCAN's, and its conduction-band bottom 0.16 eV above r²SCAN's, whose gap is 1.95 eV with the supercell's settings. These values leave out spin–orbit coupling, which hardly changes the ground state's gap. Unless it is said below, a deep level stays put while those edges move, so its depth changes by that edge's shift.", "The formation energies and levels are from single points in our DFT code with r²SCAN, at the same k-point, on the structures that VASP relaxed: the perfect cell's and the defect's at charges of +3, +2, +1, 0 and −1, and also as the trapped hole distorts it. The elements' energies are our DFT code's too, as the chemical potentials are. The structures, the spins, the orbitals that decide which states count and the relaxation that follows a capture are VASP's. So are r²SCAN's own gap and band edges above.", "At a charge of −1, it has 6 O at 1.97 Å, where Mo had 6 O at 1.90 Å. At a charge of +3, it has 5 O at 1.83 to 2.22 Å, where Mo had 6 O at 1.90 Å (of which 1 O is now 2.50 Å away), and lies 0.3 Å off the site, and one O atom has moved 1.6 Å off its site, and two O have formed a bond of 1.48 Å.", "At a charge of +1 it or the atoms near it can rearrange, but the best such structure that was found didn't come out stable: it has 6 O at 1.88 to 2.17 Å, where Mo had 6 O at 1.90 Å, and lies 0.3 Å off the site, and one O atom has moved 1.1 Å off its site, and two O have formed a bond of 1.49 Å.", "By these energies the crystal can't form from O₂ at 1000 K and 1 bar (−1.10 eV for O), so, of the growths that its competing phases allow, the one that needs the least of that gas is taken, whether or not it is the best. These energies put the crystal 56 meV per atom above its competing phases of other formulas, so it is taken as level with them, which narrows the chemical potentials' range or fixes them.", "The following capture's numbers are only for information, and aren't settled, since one of its two states is never stable. At a charge of 0 the defect can capture an electron from the conduction-band bottom, which frees 2.16 eV. The atoms then move, by 2.2 amu^½ Å in mass-weighted distance, and give 0.94 eV to phonons, so the emission peaks at 1.21 eV. Of that relaxation, 0.30 eV is the correction for the cell's size, mostly for the ions' polarisation beyond it. The motion and its forces are only those within the cell. By the forces that set off that motion, the phonons' mean energy is 57 meV, and so the Huang–Rhys factor is 17. That makes the band 0.54 eV wide at half its height in the cold, and 0.61 eV at 300 K. The two states' parabolas cross 0.39 eV up, which is the classical barrier to capture without light. Any error in HSE06's gap passes into these energies. This capture is at the level (0/−1), 0.72 eV above the valence-band top and 2.16 eV below the conduction-band bottom. That isn't among the levels above, since the state at a charge of 0 misses being stable by 0.32 eV where it comes nearest. In that state the hole traps itself. 68% of its orbital is on one O, with 13% in all on two more O nearby. The first O's bond to Te, of 1.86 Å, lengthens by 0.06 Å, and its bond to Nb, of 1.97 Å, lengthens by 0.21 Å.", "With the Fermi level at the valence-band top, the formation energy is 1.36 eV at a charge of 0. By these runs that charge is never stable.", "With the Fermi level near enough to the valence-band top, or less than 0.79 eV below the conduction-band bottom, its energy is below zero, so it would form until it had pushed the Fermi level back. No growth is in equilibrium with so unstable a crystal. Its own atoms' chemical potentials are on average 0.06 eV higher than those that are used, and one element's may be many times that, which would shift the formation energies, but not the levels.", "With two or more holes, this defect may have a lower structure than the search found, since two O atoms can then bond, and not every pair was tried. So the values that this is likeliest to change aren't given, and the others are for the structures that were found."]}, "run_times": {"this_property": ["Our DFT code, r²SCAN single point (8 atoms, 98 k-points): 6 s on 4 vCPUs (Intel Xeon).", "Our DFT code, HSE06 single point with band energies (8 atoms, 98 k-points, bands at 3 k-points): 28 s on 16 vCPUs (Intel Xeon).", "Our DFT code, r²SCAN single point with band energies (8 atoms, 6×6×6 k-mesh, bands at 4 k-points): 7 s on 4 vCPUs (Intel Xeon).", "Our DFT code, r²SCAN DFPT Γ-point phonons, permittivity and Born charges with their ground state (8 atoms, 162 k-points, further k-points of its own for the field's response): 69 s on 16 vCPUs (Intel Xeon).", "pydefect, finite-size charge corrections, 26 runs: 2 to 4 s each on 4 vCPUs, summing to 61 s.", "Our DFT code, r²SCAN single point, 7 runs (64 atoms, 1 k-point): from 15 s (charged cell) to 43 s (spin-polarised) on 4 vCPUs (Intel Xeon), summing to 3.0 min.", "Our DFT code, r²SCAN single point with band energies (8 atoms, 6×6×6 k-mesh, bands at 18 k-points): 8 s on 4 vCPUs (Intel Xeon).", "Its runs, timed or not, include those on the perfect crystal, and any on an element, but not those behind its hull of competing phases."]}}